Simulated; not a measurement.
{"formula": "MnAg3Au4", "space_group": "I4/mmm", "property": "plasma frequency and Fermi velocity", "method": {"name": "r²SCAN", "program": "The DFT code and BoltzTraP2 26.3.1", "known_error": "In our tests on 28 metals, its plasma frequencies missed the measured ones by 13% in the median and were mostly too high, most of all in the magnets Fe and FeSn, at 1.7 and 2.6 times the measured."}, "notes": ["BoltzTraP2 interpolated the bands from 2397 irreducible k-points. The sums over the Fermi surface are at 300 K, without spin–orbit coupling. The plasma frequency is Drude's, unscreened. All electrons are taken to have one mean free path λ, which isn't calculated. Correlations that make electrons heavier are left out.", "These are the figures of the magnetic order that is given, and can change much with that order.", "The remaining notes are on the crystal's structure and ground state.", "r²SCAN can give a metal moments that are too large, or that the real one lacks, and can choose the wrong order."], "values": {"plasma_frequency_eV": 7.48, "rms_fermi_velocity_1e5_m_per_s": 11.5, "resistivity_times_mean_free_path_1e-16_ohm_m2": 10.7, "lowest_plasma_frequency_eV": 6.75, "highest_plasma_frequency_eV": 7.82, "resistivity_times_mean_free_path_along_best_axis_1e-16_ohm_m2": 9.76, "resistivity_times_mean_free_path_along_worst_axis_1e-16_ohm_m2": 13.3, "spin_polarisation_of_current_percent": 35}, "structure": {"cell": {"a": 4.117, "c": 16.193}, "sites": [["Mn", "2a", 0, 0, 0], ["Ag", "2b", 0, 0, 0.5], ["Ag", "4e", 0, 0, 0.2511], ["Au", "8g", 0, 0.5, 0.1215]], "relaxed_in": "r²SCAN", "starting_structure": "a calculated one from the Alexandria database"}, "ground_state": {"method": "r²SCAN", "program": "dft", "energy_above_hull_meV_per_atom": 23, "magnetic_order": "ferromagnetic"}, "notes_on_the_results": {"notes": ["The plasma frequency is 7.82 eV in the ab plane and 6.75 along c, with a root mean square of 7.48.", "The resistivity times λ is 9.76 × 10⁻¹⁶ Ω m² in the ab plane and 13.3 along c, with a harmonic mean of 10.7.", "The mean plasma frequency is 6.13 eV for the majority spin and 4.27 eV for the minority spin, which add in squares. In these sums the two spins have 0.13 and 0.15 states per eV and atom, with root-mean-square velocities of 13.8 and 8.97 × 10⁵ m/s. With one relaxation time, the current's spin polarisation is 35%, in favour of the majority spin."]}, "run_times": {"this_property": ["r²SCAN single point with band energies, 16 runs (8 atoms, 800 k-points, spin-polarised): from 16 s (bands at 60 k-points) to 37 s (bands at 351 k-points) on 16 vCPUs (AMD EPYC), summing to 6.8 min.", "BoltzTraP2, band interpolation and Boltzmann transport, 5 runs (8 atoms, 12 bands): from 21 s (351 irreducible k-points) to 64 s (2,397 irreducible k-points) on 4 vCPUs (AMD EPYC), summing to 2.6 min.", "Together these used 2.0 vCPU-hours."]}}